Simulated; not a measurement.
{"formula": "Tl4Ta2S11", "space_group": "P-1", "property": "the band gap in LAK, TASK, mTASK or HLE17, semilocal stand-ins for a hybrid", "method": {"name": "a meta-GGA made for gaps, starting from the crystal as relaxed in r²SCAN+rVV10", "program": "VASP 6.6.1", "settings": {"functional": "HLE17"}, "run_in": "HLE17", "in_general": "Each meta-GGA is self-consistent on the ground state's structure and magnetic order, without spin–orbit coupling. Against measured gaps, our mean signed errors for s–p semiconductors and for insulators over 4.5 eV were: TASK +0.1 and −0.5 eV, mTASK +0.4 and +0.5, LAK −0.2 and −2.4, HLE17 −0.3 and −1.7, and r²SCAN −0.6 and −2.5. All were low for oxides with empty d shells, and TASK averaged −0.7 in oxides and fluorides. VASP gives the levels, and our own scripts find the band edges. Any check in GPAW calls Libxc through a wrapper of our own for LAK and HLE17, and makes some of its PAW files afresh.", "caveats": ["HLE17's authors scaled its exchange and correlation empirically, partly to match semiconductors' measured band gaps, and this crystal may have been among those used."]}, "values": {"band_gap_in_HLE17_in_eV": 1.6, "excess_of_the_least_direct_gap_over_the_band_gap_in_HLE17_in_eV": 0.07}, "structure": {"cell": {"a": 7.716, "b": 8.872, "c": 13.251, "alpha": 73.02, "beta": 88.76, "gamma": 85.9}, "sites": [["Tl", "2i", 0.0035, 0.278, 0.3834], ["Tl", "2i", 0.2494, 0.5902, 0.9169], ["Tl", "2i", 0.2819, 0.0278, 0.9316], ["Tl", "2i", 0.4347, 0.2391, 0.522], ["Ta", "2i", 0.1644, 0.8887, 0.3105], ["Ta", "2i", 0.3824, 0.631, 0.198], ["S", "2i", 0.0295, 0.3208, 0.616], ["S", "2i", 0.0966, 0.9337, 0.7484], ["S", "2i", 0.1028, 0.5589, 0.1532], ["S", "2i", 0.1081, 0.8003, 0.1318], ["S", "2i", 0.1322, 0.1381, 0.1693], ["S", "2i", 0.2296, 0.9593, 0.4571], ["S", "2i", 0.2307, 0.5989, 0.3903], ["S", "2i", 0.3826, 0.5156, 0.685], ["S", "2i", 0.4583, 0.3467, 0.257], ["S", "2i", 0.4666, 0.8675, 0.2465], ["S", "2i", 0.4813, 0.2994, 0.9636]], "relaxed_in": "r²SCAN+rVV10", "starting_structure": "a measured one from the Crystallography Open Database"}, "notes_on_the_results": {"notes": ["Band gap in HLE17, by VASP, on the structure that r²SCAN+rVV10 gave: 1.60 eV, indirect, from Γ to the zone-boundary point k = (0, 0.5, 0.5). The least direct gap is 1.66 eV, at a point near k = (−0.17, 0.38, 0.28). Here k is in the reciprocal axes of the conventional cell.", "Band gap in r²SCAN+rVV10 itself, by our DFT code in the ground state: 1.59 eV, indirect, from a point near k = (−0.16, 0.21, 0.04) to the zone-boundary point k = (0, 0, 0.5)."]}, "run_times": {"this_calculation": ["VASP, HLE17 ground state and band-edge search (34 atoms, 18 k-points): 91 min on 16 vCPUs (AMD EPYC)."]}}